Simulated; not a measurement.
{"property": "formation energy and charge levels of a defect in a 2D semiconductor or insulator", "host": "monolayer phosphorene (black phosphorus)", "formula": "P", "defect": "an adatom of F", "symbol": "F_ad", "series": ["Adatoms on monolayer phosphorene, with what is put in changing", "Monolayers with F as an adatom, with the host changing"], "method": "Plane-wave PAW DFT in our DFT code, on a free-standing monolayer that repeats only in its plane, with no symmetry and no vibrations. r²SCAN+rVV10 made 91 rough relaxations in a cell of 48 sites at one k-point, from different sites, remade bonds, random moves and net spins, and from the lowest neutral shapes among 120 relaxations in the learned potential PET-MAD and in another. r²SCAN+rVV10 relaxed the lowest few at each charge in the main cell of 144 sites at Γ, and HSE06, which has no dispersion here, relaxed the lowest few of those, and each charge's shape at the next. r²SCAN+rVV10 also tried HSE06's lowest. rev-vdW-DF2 relaxed only r²SCAN+rVV10's lowest, or failing that HSE06's. Each of these three functionals has its own lattice, which is held. Forces were brought under 0.025 eV/Å. The charges from −2 to +2 were tried. The screened hybrid is a single point on HSE06's structure. It is r²SCAN with a share of exact exchange that follows the sheet's calculated screening, from 7% at short range to 100% at long range. Spin–orbit coupling is only in the values that name it, which are single points with any moment along the normal. Each listed charge's lowest state in the main cell was tested by our DFT code's search for lower electronic states. A charged cell is corrected to a lone defect by our own form of the dielectric-slab correction (after Komsa and others, Phys. Rev. X 4, 031044), with r²SCAN+rVV10's static polarisabilities and the far atoms' potentials. The large cell has 256 sites.", "lab_check_and_known_error": "This kind missed its lab check for levels, sites and ionisation energies, and passed it for the type of doping. The levels were measured by tunnelling in Mo and W dichalcogenides on substrates, while these sheets are free, and are themselves uncertain by 0.1 to 0.35 eV. With spin–orbit shifts added, HSE06's one-electron levels missed 21 measured depths by 0.30 eV on average (14% of the gap, against a mark of 10%), mostly by being shallower, and ordered 87% of clearly different pairs rightly. Its charge transition levels missed 12 by 0.29 eV (15%), the screened hybrid's by 0.27 (14%), and both ordered only 55% rightly. HSE06 had the measured type of doping in 24 of 26 cases, and the site, shape or spin in 10 of 14, some of them measured on thicker crystals, and two hosts' ionisation energies missed by 3% on average. Before doubtful measurements were set aside those were 25 of 29, 10 of 15 and, for three hosts, 6%. No formation energy was checked against a measurement. In r²SCAN+rVV10, and mostly in Mo and W dichalcogenides, a cell about twice as large moved formation energies and levels by 0.02 eV on average (under 1% of the mean energy or gap), though a shallow carrier's can move by 0.2. In that functional VASP repeated 49 formation energies to 0.02 eV on average (0.7% of their mean size), and 99 levels to under 0.01 eV (0.3% of the gap). In 59 cases from across this kind, a search with three times the starts found an HSE06 state that was over 0.1 eV lower (4% of a typical gap) at 10 of 195 charges, by up to 0.85 eV, though at none in a Mo or W dichalcogenide.", "definitions": "A defect counts as named while its guests stay near their sites and no other atom leaves its own by most of a bond. Other defects of the same atoms, such as swaps, weren't searched in full. Charge transition levels are thermodynamic, between the lowest shapes and spins found at each charge, and include the weakly screened energy of charging a sheet in vacuum. Of the band gaps, only the screened hybrid's and G₀W₀'s have that energy too, so a level just beyond another method's edge (a negative depth) can be inside a free sheet's gap. The screened hybrid's depths can be a few tenths of an eV too large, as its gap is mostly wider than G₀W₀'s and lacks spin–orbit coupling. A substrate or a dielectric would narrow the gap, and make donors and acceptors shallower. A carrier spreads over the cell if its mean weight on the outer half of the atoms is over 60% of that on all. A charge that is only such a carrier isn't counted, and a method that doesn't hold a charge has no value for its levels. A defect that is positive at mid-gap acts as a donor, and one that is negative as an acceptor, while a neutral one may still be a deep trap. There two charges are given where a level lies within 0.1 eV, and a neutral defect's spread carrier counts as given up. The screening length is 2π times the in-plane polarisability. One-electron levels are Kohn–Sham eigenvalues above that method's valence band, aligned by the far atoms with no charge correction. They're among the ten bands on either side of the last filled one, less those that spread over the cell. Without spin or spin–orbit coupling each holds two electrons. HSE06's solid reservoirs have r²SCAN+rVV10's cells, which are scaled to its own minimum unless they hold layers, chains or molecules. In a limit that is rich in one of the host's elements, the monolayer sets the other's, and no further compound is considered. A method in which the monolayer is unstable against its elements has no such limits. Heights count from the bent sheet, and nearest atoms are in Å from the defect's middle, with z along the normal. Moments are Hirshfeld's. A small v is a vacancy.", "notes": ["At the charge +2, r²SCAN+rVV10 didn't hold a further hole at the defect.", "At the charge -2, r²SCAN+rVV10 didn't hold a further electron at the defect."], "host_values": {"lattice_constants_Å": {"HSE06": [3.284, 4.583], "r²SCAN+rVV10": [3.288, 4.587], "rev-vdW-DF2": [3.309, 4.541]}, "bonds_in_HSE06_Å": {"P–P": [2.2, 2.23]}, "band_gap_eV": {"HSE06": 1.6, "screened hybrid": 2.15, "r²SCAN+rVV10": 1.03, "rev-vdW-DF2": 0.78, "r²SCAN+rVV10 with spin–orbit coupling": 1.03, "G₀W₀ from r²SCAN, on HSE06's structure": 2.18}, "valence_band_from_the_vacuum_eV": {"HSE06": -5.46, "screened hybrid": -5.76, "r²SCAN+rVV10": -5.2, "rev-vdW-DF2": -5.16, "r²SCAN+rVV10 with spin–orbit coupling": -5.2}, "static_screening_length_in_r²SCAN+rVV10_Å": 32.4}, "formation_energy_when_neutral_eV": {"from F₂ gas": {"HSE06": -1.88, "r²SCAN+rVV10": -2.11, "rev-vdW-DF2": -2.09, "r²SCAN+rVV10 in the large cell": -2.09}}, "energy_released_as_the_free_neutral_atom_joins_the_sheet_eV": {"HSE06": 2.65, "r²SCAN+rVV10": 2.97, "rev-vdW-DF2": 3.27, "r²SCAN+rVV10 in the large cell": 2.96}, "charge_with_the_Fermi_level_at_mid_gap": {"HSE06": "0", "screened hybrid": "0", "r²SCAN+rVV10": "0", "rev-vdW-DF2": "0"}, "charges_stable_within_the_gap": {"HSE06": [1, 0, -1], "screened hybrid": [1, 0, -1]}, "charge_transition_levels": [{"transition": "(+1/0)", "from_the_vacuum_eV": {"HSE06": -4.95, "screened hybrid": -5.02, "r²SCAN+rVV10": -5.01, "rev-vdW-DF2": -5.13, "r²SCAN+rVV10 with spin–orbit coupling": -5.01, "r²SCAN+rVV10 in the large cell": -5.01}, "above_the_valence_band_eV": {"HSE06": 0.51, "screened hybrid": 0.74, "r²SCAN+rVV10": 0.18, "rev-vdW-DF2": 0.02, "r²SCAN+rVV10 with spin–orbit coupling": 0.18, "r²SCAN+rVV10 in the large cell": 0.19}, "below_the_conduction_band_eV": {"HSE06": 1.09, "screened hybrid": 1.41, "r²SCAN+rVV10": 0.85, "rev-vdW-DF2": 0.76, "r²SCAN+rVV10 with spin–orbit coupling": 0.85, "r²SCAN+rVV10 in the large cell": 0.84}}, {"transition": "(0/-1)", "from_the_vacuum_eV": {"HSE06": -4.22, "screened hybrid": -4.23, "r²SCAN+rVV10": -4.25, "rev-vdW-DF2": -4.39, "r²SCAN+rVV10 with spin–orbit coupling": -4.25, "r²SCAN+rVV10 in the large cell": -4.27}, "above_the_valence_band_eV": {"HSE06": 1.24, "screened hybrid": 1.53, "r²SCAN+rVV10": 0.95, "rev-vdW-DF2": 0.76, "r²SCAN+rVV10 with spin–orbit coupling": 0.95, "r²SCAN+rVV10 in the large cell": 0.93}, "below_the_conduction_band_eV": {"HSE06": 0.35, "screened hybrid": 0.62, "r²SCAN+rVV10": 0.08, "rev-vdW-DF2": 0.02, "r²SCAN+rVV10 with spin–orbit coupling": 0.08, "r²SCAN+rVV10 in the large cell": 0.1}}], "agreement_of_the_methods": "HSE06, r²SCAN+rVV10 and rev-vdW-DF2 agree on the sign of the formation energy from the elements, and span 0.23 eV, or 11% of the largest. HSE06, screened hybrid, r²SCAN+rVV10 and rev-vdW-DF2 agree on its charge at mid-gap. From the vacuum, the 4 functionals' (+1/0) levels span 0.18 eV, or 11% of HSE06's gap. From the vacuum, the 4 functionals' (0/-1) levels span 0.17 eV, or 11% of HSE06's gap.", "states": [{"charge": 1, "method": "HSE06", "net_spin_μB": 0, "structure": "One F lies 1.15 Å beyond the sheet's outer plane of atoms, in line with a site of P on the sheet's far side along the normal, with 1 P at 1.57 Å.", "Bader_charges_e": ["F -0.83"], "one_electron_levels_in_the_gap_eV": {"HSE06": ["1.28: empty, 95% on P, 5% on F", "1.47: empty, 99% on P"], "r²SCAN+rVV10 with spin–orbit coupling": ["0.82 (×2): empty"]}, "charge_correction_eV": 0.61, "nearest_atoms": ["F 0.00 0.00 2.26", "P 0.00 0.82 0.92", "P 1.73 2.15 1.10", "P -1.73 2.15 1.10", "P 0.00 -0.34 -0.94", "P 1.65 -2.58 1.17", "P -1.65 -2.58 1.17"]}, {"charge": 0, "method": "HSE06", "net_spin_μB": 1, "structure": "One F lies 1.79 Å beyond the sheet's outer plane of atoms, in line with a site of P along the normal, with 1 P at 1.64 Å.", "largest_moments_μB": ["P 0.34", "P 0.25", "F 0.08", "P 0.06", "P 0.06"], "Bader_charges_e": ["F -0.82"], "one_electron_levels_in_the_gap_eV": {"HSE06": ["0.17: up, filled, 96% on P", "1.22: down, empty, 94% on P, 6% on F"], "r²SCAN+rVV10 with spin–orbit coupling": ["0.15: filled", "0.73: empty"]}, "nearest_atoms": ["F 0.00 0.00 2.85", "P 0.00 0.08 1.22", "P 1.69 1.52 1.11", "P -1.69 1.52 1.11", "P 3.30 0.02 1.05", "P -3.30 0.02 1.04"], "next_states_found": [{"higher_by_eV": {"HSE06": 0.24}, "net_spin_μB": 1, "structure": "One F lies 0.87 Å beyond the sheet's outer plane of atoms, in line with a site of P on the sheet's far side along the normal, with 1 P at 1.60 Å."}]}, {"charge": -1, "method": "HSE06", "net_spin_μB": 0, "structure": "One F lies 2.00 Å beyond the sheet's outer plane of atoms, leaning from its nearest atom, with 1 P at 1.69 Å. The sheet bends by 0.1 Å across the cell.", "Bader_charges_e": ["F -0.83"], "one_electron_levels_in_the_gap_eV": {"HSE06": ["0.69: filled, 96% on P"], "r²SCAN+rVV10 with spin–orbit coupling": ["0.57 (×2): filled"]}, "charge_correction_eV": 0.64, "nearest_atoms": ["F 0.00 0.00 3.17", "P 0.00 -0.37 1.53", "P 1.68 1.08 1.21", "P -1.69 1.08 1.21", "P 3.29 -0.42 1.13", "P -3.29 -0.42 1.13"], "next_states_found": [{"higher_by_eV": {"HSE06": 0.18}, "net_spin_μB": 0, "structure": "One F lies 1.18 Å beyond the sheet's outer plane of atoms, leaning from its nearest atom, with 1 P at 1.69 Å. The sheet bends by 0.6 Å across the cell."}]}], "lowest_neutral_shapes_of_the_search": [{"method": "r²SCAN+rVV10, roughly, in the small cell", "above_the_lowest_eV": 0.0, "net_spin_μB": 1, "structure": "One F lies 1.80 Å beyond the sheet's outer plane of atoms, in line with a site of P along the normal, with 1 P at 1.64 Å."}, {"method": "r²SCAN+rVV10, roughly, in the small cell", "above_the_lowest_eV": 0.1, "net_spin_μB": 1, "structure": "One F lies 0.85 Å beyond the sheet's outer plane of atoms, in line with a site of P on the sheet's far side along the normal, with 1 P at 1.61 Å."}, {"method": "r²SCAN+rVV10, roughly, in the small cell", "above_the_lowest_eV": 0.62, "net_spin_μB": 1, "structure": "One P lies 0.99 Å outwards and 0.67 Å sideways from a site of P, with 1 F at 1.62 Å and 2 P at 2.22 Å. From it, that site's other neighbours are 1 P at 3.94 Å. One F lies 0.39 Å outwards and 0.81 Å sideways from a site of P, with 1 P at 1.62 Å."}], "run_times": ["r²SCAN+rVV10 single point in our DFT code (48 atoms): 12 s on 4 vCPUs (AMD EPYC).", "r²SCAN+rVV10 rough relaxations of the search, up to eight in turn, in our DFT code, 15 runs (49 atoms): 75 to 1,003 s each on 4 vCPUs (AMD EPYC, Intel Xeon).", "relaxations with a learned potential, and not DFT (49 atoms): 10 s on one shared H100.", "relaxations with the learned potential PET-MAD, and not DFT (49 atoms): 86 s on 16 vCPUs (Intel Xeon).", "r²SCAN+rVV10 single point in our DFT code, 5 runs (144 to 145 atoms): 41 to 157 s each on 16 vCPUs (AMD EPYC).", "r²SCAN+rVV10 relaxation in our DFT code, 11 runs (145 atoms): 227 to 790 s each on 16 vCPUs (AMD EPYC).", "HSE06 single point in our DFT code (144 atoms): 12 s on one H200.", "HSE06 relaxation in our DFT code, 9 runs (145 atoms): 15 to 42 s each on one H200.", "HSE06 search for a lower electronic state in our DFT code, 3 runs (145 atoms): 33 to 42 s each on one H200.", "r²SCAN+rVV10 search for a lower electronic state in our DFT code, 2 runs (145 atoms): 141 to 390 s each on 16 vCPUs (AMD EPYC).", "screened hybrid single point in our DFT code (144 atoms): 36 s on one H200.", "screened hybrid single point with a search for a lower electronic state in our DFT code, 3 runs (145 atoms): 44 to 112 s each on one H200.", "rev-vdW-DF2 single point in our DFT code (144 atoms): 42 s on 16 vCPUs (AMD EPYC).", "rev-vdW-DF2 relaxation with a search for a lower electronic state in our DFT code, 3 runs (145 atoms): 169 to 292 s each on 16 vCPUs (AMD EPYC, Intel Xeon).", "r²SCAN+rVV10 spin–orbit single point in our DFT code (144 atoms): 17 s on one H200.", "r²SCAN+rVV10 spin–orbit single point with a search for a lower electronic state in our DFT code (145 atoms): 12 s on one H100.", "r²SCAN+rVV10 single point in our DFT code (256 atoms): 12 s on one H200.", "r²SCAN+rVV10 relaxation in our DFT code, 3 runs (257 atoms): 15 to 36 s each on one H200.", "r²SCAN+rVV10 spin–orbit single point with a search for a lower electronic state in our DFT code, 2 runs (145 atoms): 11 to 28 s each on one H200.", "r²SCAN+rVV10 search for a lower electronic state in our DFT code, in which at least one calculation stopped for want of memory (145 atoms): 192 s on 16 vCPUs (AMD EPYC).", "r²SCAN+rVV10 search for a lower electronic state in our DFT code (145 atoms): 14 s on one H200."]}